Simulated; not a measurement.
{"formula": "EuMg5As4", "space_group": "P-3m1", "property": "magnetic ordering temperature, exchange couplings and magnons", "method": {"name": "r²SCAN+U (U = 5.4 eV on Eu) linear response, with a classical Monte Carlo", "program": "The DFT code and UppASD 6.0.2"}, "notes": ["These values belong to the calculated collinear order, which may well not be the real one, and another order would have others.", "The spins are turned slightly, with all the electrons free to relax, and the energy is mapped on E = −Σ J e·e over pairs of unit vectors, so a positive J favours parallel spins.", "The Curie–Weiss temperature is much rougher than an ordering temperature, and can have the wrong sign where couplings compete.", "A coupling's neighbours are the number of such pairs that an atom of its first site has, on average.", "The remaining notes are on the crystal's structure and ground state.", "r²SCAN can make the volume of a compound of divalent Eu 5% too small.", "r²SCAN can choose the wrong magnetic order in a metal."], "caution": "Some of these results are doubtful; see the notes after them.", "structure": {"cell": {"a": 4.326, "c": 14.002}, "sites": [["Eu", "1a", 0, 0, 0], ["Mg", "1b", 0, 0, 0.5], ["Mg", "2d", "1/3", "2/3", 0.1934], ["Mg", "2d", "1/3", "2/3", 0.6699], ["As", "2d", "1/3", "2/3", 0.3887], ["As", "2d", "1/3", "2/3", 0.8653]], "relaxed_in": "r²SCAN", "starting_structure": "a calculated one, made by putting other elements into a structure from the Materials Project or the Crystallography Open Database and relaxing it with the learned potential PET-OMat"}, "values": {"curie_temperature_K": 7.6, "mean_field_temperature_K": 16, "curie_weiss_temperature_K": 16, "model_keeps_the_order": true, "magnon_bandwidth_meV": 1.7, "mean_spins_with_what_they_induce_μB": {"Eu": 7.0}, "chief_couplings": [{"pair": "Eu–Eu", "distance_Å": 4.33, "neighbours": 6, "J_meV": 0.66}, {"pair": "Eu–Eu", "distance_Å": 8.65, "neighbours": 6, "J_meV": 0.02}]}, "ground_state": {"method": "r²SCAN", "program": "dft", "energy_above_hull_meV_per_atom": 19, "magnetic_order": "ferromagnetic", "kind_of_order_is_decided_in_this_method": false}, "notes_on_the_results": {"notes": ["Europium's couplings are weak, so they can be sensitive to the PAW data, to the U, and to the orbitals on which that acts, which here are orthogonalised pseudo-atomic ones.", "In this calculation it is an insulator.", "All of one atom's couplings add up to: Eu +4.01 meV. The model fades them out between 7 and 14 Å, and each sum is of the faded ones, though the chief couplings are given whole.", "In the model this order is stable against every small turn, so no spiral, canting or other order lies lower. But the DFT code, with all the couplings that its k-mesh gives and none faded out, warned that the order is unstable. So it is doubtful that the order holds, though the model keeps it.", "In one direction its order has next to no stiffness, since its layers or chains are hardly coupled or since couplings cancel, and a lone layer or chain of such spins never quite orders. So the Monte Carlo's figure is only an estimate: the temperature at which the order spreads across the finite sample that was simulated, or across one of its layers. Whether and where the real crystal orders would depend on its anisotropy and on quantum fluctuations, which are left out.", "The magnons are from linear spin-wave theory without anisotropy, and some spins twist almost freely, at least in one direction, so no stiffness is given for the long waves.", "The response is on a k-mesh of 98 points, with a smearing of 0.05 eV.", "The remaining notes are on the crystal's structure and ground state.", "The magnetic order is undecided, since the lowest states are too close to rank with confidence.", "r²SCAN puts europium's filled 4f states too high, which often closes a gap, and then makes its magnetic order unreliable. In that functional the crystal's electrons nearly fill whole bands, so the real one may well be a semiconductor."]}, "run_times": {"this_property": ["r²SCAN+U single point (10 atoms, 98 k-points, spin-polarised, light settings): 20 s on 4 vCPUs (Intel Xeon).", "r²SCAN+U single point with exchange couplings (10 atoms, 98 k-points, spin-polarised): 5.1 min on 4 vCPUs (Intel Xeon).", "UppASD, classical Heisenberg Monte Carlo temperature scan with the model's ground state and spin waves (1 spin and 18 couplings per cell, supercells of some thousands of spins): 90 s on 2 vCPUs (Intel Xeon).", "Together these used 25 vCPU-minutes."]}}